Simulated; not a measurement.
{"material": "amorphous Si₄₈C₂₄B₁₇N₁₁ at 2.307 g/cm³", "nominal_atomic_percent": {"B": 17.0, "C": 24.0, "N": 11.0, "Si": 48.0}, "how_its_cells_were_made": "Learned potentials (NEPs) cooled 6 melts of about 100 atoms (starting temperature 3200 to 3700 K) at 7 to 31 K/ps, at the stated density. Of several coolings of each, the amorphous one of lowest energy was annealed by the learned potential PET-MAD. The amorphous ones were 1 from NEP89 and 5 from the NEP fitted to PBEsol. VASP, in r²SCAN+rVV10 without spin, then relaxed each glass's atoms at 0 K. Springs hindered gas molecules from forming while it was hot. The density is an input. So fast a quench leaves far more dangling bonds than a real film has, and the composition may really crystallise or unmix.", "cell": "Number 3 of 6. One cell's values scatter about the glass's.", "atoms_in_the_cell": {"B": 17, "C": 24, "N": 11, "Si": 48}, "structure": {"method": "A learned potential's quench, last relaxed in r²SCAN+rVV10 by our DFT code.", "cubic_cell_side_angstrom": 11.243, "positions_angstrom": {"B": [[2.07, 0.23, 10.03], [9.15, 7.68, 5.64], [10.23, 3.46, 4.1], [6.83, 3.32, 10.78], [4.65, 3.54, 2.99], [8.85, 5.56, 4.47], [11.21, 4.05, 10.7], [10.35, 6.14, 9.98], [4.71, 6.76, 11.07], [1.4, 8.4, 8.17], [7.01, 10.42, 11.06], [8.4, 1.4, 10.5], [9.14, 6.73, 0.01], [9.03, 7.67, 9.26], [7.17, 0.45, 6.35], [3.81, 5.09, 7.72], [8.67, 5.97, 2.66]], "C": [[8.43, 10.76, 6.67], [6.95, 10.05, 9.52], [9.84, 6.53, 8.5], [8.91, 3.93, 4.53], [9.5, 6.85, 1.65], [7.69, 4.89, 1.97], [9.11, 0.99, 9.2], [3.04, 4.65, 9.1], [7.53, 0.53, 0.27], [7.22, 1.91, 6.16], [3.23, 6.66, 0.21], [6.03, 4.59, 10.58], [5.9, 2.95, 3.75], [0.0, 2.98, 9.52], [7.96, 7.22, 10.35], [0.46, 5.57, 10.49], [4.51, 4.75, 2.15], [10.61, 4.06, 0.92], [5.29, 7.2, 9.71], [2.6, 1.68, 9.66], [8.31, 3.0, 10.55], [0.67, 11.02, 9.9], [9.67, 9.07, 8.89], [2.36, 7.45, 8.75]], "N": [[8.43, 2.32, 2.23], [1.97, 2.7, 1.54], [11.0, 10.93, 5.13], [6.38, 9.32, 0.57], [10.49, 8.19, 5.92], [11.19, 0.9, 7.35], [0.24, 3.17, 3.7], [8.85, 6.23, 5.74], [9.17, 3.78, 7.44], [1.39, 5.4, 2.14], [7.06, 5.53, 7.9]], "Si": [[7.59, 3.5, 3.22], [4.12, 7.27, 8.22], [2.5, 3.73, 6.55], [5.63, 1.15, 3.19], [5.19, 10.68, 9.18], [2.15, 6.07, 9.95], [4.37, 1.68, 8.86], [1.08, 0.44, 6.11], [1.6, 2.42, 4.76], [8.19, 9.84, 3.1], [5.83, 2.91, 5.62], [11.2, 9.26, 4.61], [10.98, 1.07, 9.08], [3.07, 5.83, 1.88], [10.09, 8.57, 2.37], [4.39, 3.8, 10.07], [3.96, 1.86, 6.48], [4.47, 9.41, 7.39], [1.74, 3.17, 8.75], [3.05, 2.41, 0.16], [8.87, 3.57, 1.03], [5.96, 5.37, 1.17], [7.95, 9.38, 5.42], [5.68, 4.75, 7.13], [5.81, 10.28, 5.79], [0.07, 9.34, 9.84], [3.06, 2.24, 2.86], [3.87, 8.16, 2.91], [0.05, 6.06, 1.08], [2.28, 9.74, 6.82], [5.97, 1.6, 0.21], [6.08, 9.01, 2.25], [0.55, 8.45, 0.77], [8.78, 5.48, 7.37], [9.39, 2.96, 8.98], [8.52, 10.52, 8.54], [8.82, 2.72, 6.06], [7.77, 0.74, 2.11], [4.06, 0.11, 4.71], [6.56, 8.41, 10.33], [2.88, 8.48, 0.81], [4.15, 0.64, 1.22], [9.89, 0.56, 6.2], [2.51, 9.43, 4.46], [6.7, 5.99, 9.56], [10.75, 8.03, 7.67], [3.55, 10.3, 10.8], [0.74, 3.78, 2.07]]}}, "density": {"method": "It's an input.", "g_per_cm3": 2.31}, "pressure": {"method": "The static pressure at that density, in r²SCAN+rVV10 by our DFT code.", "known_error": "It was within 1.5 GPa of VASP's in 19 films. It depends on the quench, and isn't a prediction of a deposited film's stress.", "gpa": -2.8}, "thermal_conductivity": {"method": "Calculated by the harmonic theory of Allen and Feldman, in r²SCAN+rVV10 without spin, by our plane-wave PAW DFT code. That relaxed the cell's atoms again at its volume, to 0.003 eV/Å, and found its force constants by perturbation theory, at 500 eV and the k-point (¼, ¼, ¼). They were interpolated to 4×4×4 wavevectors. The long-ranged forces of the Born charges are left out in this cell, where the filled and empty levels at that k-point, which may be a defect's, lie within 0.5 eV, and the levels there are smeared by 0.05 eV. A mode's diffusivity sums its couplings to the others by the heat flux, and we gave that sum's delta function a Gaussian's standard deviation of 1.5 meV, which is four spacings of the lower half of the modes. The modes have Bose–Einstein statistics, and the structure is frozen at every temperature. Anharmonicity, the long free paths of sound waves, any electrons' heat and a film's interfaces are left out.", "known_error": "It failed its check, and can read far too low. For 17 films of silicon nitride, silicon and carbon at room temperature, it gave a median 0.7 of the measured value, and 0.4 to 1.0 for eight in ten. It told them apart no better than one constant does. Hydrogenated silicon came out at a third of the measured value, and a bulk diamond-like carbon at under a tenth. Three carbon films read 0.8 to 1.5 at room temperature, and 0.4 to 0.9 at 100 K.", "cautions": ["Some of these results are doubtful; see the notes after them."], "at_300_k_w_per_m_k": 0.851, "along_x_y_and_z_at_300_k_w_per_m_k": [0.925, 0.833, 0.795], "by_temperature_w_per_m_k": {"100 K": 0.394, "150 K": 0.582, "200 K": 0.709, "250 K": 0.794, "300 K": 0.851, "400 K": 0.92, "500 K": 0.958, "600 K": 0.98}, "notes_on_the_results": {"cautions": ["In this cell, halving or doubling the Gaussian changes the value at 100 K by 11%."]}}, "run_times": ["r²SCAN+rVV10 relaxation, perturbation theory and Allen–Feldman sums in our DFT code (100 atoms): 434 s on 16 vCPUs (AMD EPYC)."]}